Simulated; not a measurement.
{"formula": "La3Sc7Pt4", "space_group": "C2/m", "property": "optical response and colour of a metal", "method": {"name": "r²SCAN", "program": "dft", "known_error": "In our tests on 21 metals, its reflectance near 633 nm missed the measured one by 4 percentage points in the median, but by 19 to 28 in copper, TiN and AuAl₂, and in an earlier test by 38 in VN."}, "notes": ["The spectrum is that of independent particles, without local fields or spin–orbit coupling. The free electrons' damping isn't calculated, but taken as 0.1 eV. The transitions between bands are smeared by 0.1 eV, and their lifetimes, which would smooth peaks and dips, are left out.", "A reflectance is a flat surface's at normal incidence, and the colour is that of its mirror reflection in daylight. They and ε are means over polarisations. The film is free-standing and has that mean ε, and the sunlight is AM1.5G. The sphere is far smaller than the wavelength, and a value for a range is a mean over photon energy.", "r²SCAN misplaces the f levels of La, so the transitions from or to them are unreliable.", "The lowest plasmon is taken as the first energy at which ε₁ rises through zero with an ε₂ under 2, or under 5 if that zero is sharp. The strongest peak of energy loss can lie far higher. Over 8 eV ε₁ often grazes zero, so the plasmon can be many eV wide, and another zero could have counted. Its energy hasn't been tested against measurement."], "structure": {"cell": {"a": 16.966, "b": 4.645, "c": 10.422, "beta": 126.66}, "sites": [["La", "2a", 0, 0, 0], ["La", "4i", 0.3114, 0, 0.3122], ["Sc", "2c", 0, 0, 0.5], ["Sc", "4i", 0.1652, 0, 0.4235], ["Sc", "4i", 0.3033, 0, 0.9629], ["Sc", "4i", 0.492, 0, 0.7079], ["Pt", "4i", 0.1089, 0, 0.8465], ["Pt", "4i", 0.3357, 0, 0.7211]], "relaxed_in": "r²SCAN", "starting_structure": "a calculated one from the Alexandria database"}, "values": {"unscreened_plasma_energy_of_free_electrons_eV": 2.04, "least_unscreened_plasma_energy_over_polarisations_eV": 1.82, "polarisation_of_plasmon_and_onset": "in the direction in which the crystal conducts best", "lowest_plasmon_eV": 11.97, "interband_onset_eV": null, "reflectance_percent": {"450 nm": 48, "550 nm": 55, "633 nm": 57, "650 nm": 58}, "permittivity_at_633_nm": {"ε1": -4.3, "ε2": 18}, "interband_ε2": {"0.5 eV": 90, "0.75 eV": 53, "1 eV": 30, "1.25 eV": 26, "1.5 eV": 22, "2 eV": 18, "3 eV": 7.6, "5 eV": 9.7}, "plasmonic_quality_−ε1/ε2_at_633_nm": 0.23, "colour_CIELAB": {"L*": 79, "a*": -1, "b*": 7, "C*": 7}, "sunlight_absorbed_by_an_opaque_piece_percent": 42, "daylight_through_a_10_nm_film_percent": 29, "width_of_hyperbolic_range_eV": 0.0, "absorption_of_a_small_sphere_in_water_um2_per_um3": {"400 to 700 nm": 23, "700 to 1350 nm": 5.8}, "mean_interband_ε2_from_800_to_2500_nm": 39}, "ground_state": {"method": "r²SCAN", "program": "dft", "energy_above_hull_meV_per_atom": 80, "magnetic_order": "none"}, "notes_on_the_results": {"notes": ["The free electrons' plasma energy is 2.04 eV (2.4 along b, 1.8 at 9° from a and 1.8 nearly perpendicular to the ab plane). The plasmon is given for light polarised in the direction in which the crystal conducts best. That polarisation's ε₁ first rises through zero at 3.16 eV, but with an ε₂ of 6.1 that is too damped to count as a plasmon. The lowest zero that is sharp, or has little loss, is the plasmon at 11.97 eV.", "Up to 8 eV, the mean ε₂ of the transitions between bands has local peaks of 10 at 3.8 eV and 10 at 4.8 eV. For light polarised in the direction in which the crystal conducts best, the ε₂ of the transitions between bands is already over 1 at 0.3 eV, the lowest energy that is looked at, so no onset is given. A clear window, in which it stays under 1 just above the plasmon, is looked for only where the plasmon lies under 5 eV.", "At 633 nm, depending on the polarisation, the reflectance runs from 55 to 59%, a contrast of 4 points.", "Between 0.5 and 5 eV, a small sphere of it in water absorbs with its most prominent peak at 3.05 eV, where its cross-section for each volume is 40 μm² per μm³ and ε is −1.3 + 6.5i for the polarisation that absorbs most. By 5 eV that cross-section has risen further, to 54. The sphere's plasmon needs ε₁ near −3.5 and a small ε₂.", "From 3.72 eV to 4.35 eV, ε₁ is negative for one polarisation and positive for another, and that is the widest of several such stretches. But to count as hyperbolic it has to be larger in size than ε₂ in both, and no such range is 0.05 eV wide. Within that stretch it comes nearest at 3.95 eV, where ε is −1.2 + 9.9i nearly perpendicular to the ab plane and 1.1 + 9.5i along b."]}, "run_times": {"this_property": ["r²SCAN single point with independent-particle optics (14 atoms, 225 k-points, 276 bands, k·p interpolation between the k-points): 2.0 min on 16 vCPUs (Intel Xeon)."]}}